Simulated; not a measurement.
{"formula": "Rb2Ba2NpO6", "space_group": "C2/m", "property": "band gap", "method": {"name": "HSE06, without phonons or spin–orbit coupling", "program": "dft", "known_error": "We have no test on such magnets, and in our tests on four magnetic dioxides of actinides HSE06 missed the measured gap by 0.3 eV on average."}, "notes": ["Spin–orbit coupling, which is left out, splits a partly filled f shell, and may change this gap markedly.", "Coordinates of k are in the reciprocal axes of the conventional cell.", "The remaining notes are on the crystal's structure and ground state.", "A partly filled 5f shell has several states in r²SCAN, and a calculation can end in one that is up to 0.1 eV per atom above the lowest, with another gap and another ranking of the magnetic orders.", "The ground state's moments on neptunium are the spins alone, without the orbital moments that spin–orbit coupling brings. The real moments on neptunium, and their order, may be quite different, or they may vanish.", "r²SCAN puts the filled 5f levels of neptunium too high and the empty ones too low, so the real gap may be much wider than r²SCAN's, as it was by 1.5 to 2 eV in our tests of three dioxides.", "r²SCAN can choose the wrong magnetic order, or give one to a crystal that really has none."], "caution": "The crystal's structure or ground state is in some doubt; see the notes after the results.", "values": {"band_gap_eV": 4.14, "gap_type": "direct", "valence_top_at": "zone-boundary point k = (0, 1, 0)", "conduction_bottom_at": "zone-boundary point k = (0, 1, 0)", "least_direct_gap_eV": 4.14, "band_gap_with_spin_orbit_eV": null}, "structure": {"cell": {"a": 6.683, "b": 11.102, "c": 6.847, "beta": 106.59}, "sites": [["Rb", "4g", 0, 0.1639, 0], ["Ba", "4h", 0, 0.3383, 0.5], ["Np", "2c", 0, 0, 0.5], ["O", "4i", 0.2, 0, 0.3179], ["O", "8j", 0.1821, 0.1387, 0.6689]], "relaxed_in": "r²SCAN", "starting_structure": "a calculated one from the Alexandria database"}, "ground_state": {"method": "r²SCAN", "program": "dft", "energy_above_hull_meV_per_atom": 21, "band_gap_eV": 2.21, "band_gap_with_spin_orbit_eV": 1.9, "magnetic_order": "ferromagnetic", "kind_of_order_is_decided_in_this_method": false}, "notes_on_the_results": {"notes": ["Both edges belong to the majority spin.", "HSE06 with spin–orbit coupling isn't set up here for magnets. The change that the coupling makes in r²SCAN would leave a gap of 3.83 eV, but what it does to this partly filled shell there needn't hold in HSE06.", "The remaining notes are on the crystal's structure and ground state.", "The magnetic order is undecided, since the lowest states are too close to rank with confidence."]}, "run_times": {"this_property": ["HSE06 single point with band energies, 2 runs (11 atoms, 30 k-points, bands at 5 k-points, spin-polarised): 3.8 to 4.3 min each on 16 vCPUs (Intel Xeon).", "PBEsol+U single point, 2 runs (11 atoms, 18 k-points, spin-polarised): 13 to 15 s each on 4 vCPUs (Intel Xeon).", "PBEsol+U search for the lowest filling of the orbitals (11 atoms, 18 k-points, spin-polarised, light settings): 1.9 min on 4 vCPUs (Intel Xeon).", "Together these used 2.3 vCPU-hours."]}}